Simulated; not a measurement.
{"formula": "Hf4ZrN5", "space_group": "I4/m", "property": "relaxed structure and formation energy", "method": {"name": "r²SCAN", "program": "dft", "known_error": "On compounds other than oxides and halides in our tests, it missed measured formation enthalpies by 0.06 eV per atom and volumes by 1.6% on average. Its competing phases and elements may have used any of our builds. Put on one zero, their energies agreed within 0.13 meV per atom in nine of ten, but about one magnetic run in fifty ended in another state."}, "notes": ["A learned potential took the relaxation's first steps, and DFT finished it. No distortion of lower symmetry was looked for, except any that an order of spins or orbitals brings, so the crystal may be unstable against one.", "The values with spin–orbit coupling rest on a further run, with no atom moved. All the others leave it out.", "The hull is built from a list of measured and predicted phases of these elements, in the same method. Most of those were relaxed by a learned potential and then loosely by DFT, which in a few left the potential's cell as it was.", "In our tests the cohesive energies of 22 transition metals missed by 0.4 eV per atom on average, and a compound carries its elements' errors in proportion.", "The states at the Fermi level are averaged over about 0.1 eV.", "A label such as N1 counts that element's sites, in the structure's order.", "The formation energy is relative to hcp Hf, ω-Zr (lower in r²SCAN than its usual form) and N₂ molecules.", "Our list of phases has no other structure of this formula, so none was compared."], "structure": {"cell": {"a": 7.18, "c": 4.533}, "sites": [["Hf", "8h", 0.1993, 0.397, 0], ["Zr", "2a", 0, 0, 0], ["N", "2b", 0, 0, 0.5], ["N", "8h", 0.1018, 0.694, 0]], "relaxed_in": "r²SCAN", "before_relaxation": {"source": "a calculated one from the Alexandria database", "space_group": "I4/m", "cell": {"a": 7.192, "c": 4.565}, "sites": [["Hf", "8h", 0.2002, 0.3977, 0], ["Zr", "2a", 0, 0, 0], ["N", "2b", 0, 0, 0.5], ["N", "8h", 0.1018, 0.6932, 0]]}}, "values": {"formation_energy_eV_per_atom": -1.895, "energy_above_hull_meV_per_atom": 43, "cohesive_energy_eV_per_atom": 7.4, "band_gap_eV": 0.0, "states_at_fermi_level_per_eV_per_atom": 0.3, "unenhanced_sommerfeld_coefficient_mJ_per_K2_per_mol_of_atoms": 0.71, "density_g_per_cm3": 12.44, "volume_Å3_per_atom": 11.68, "magnetic_order": "none", "formation_energy_with_spin_orbit_eV_per_atom": -1.89, "band_gap_with_spin_orbit_eV": 0.0, "states_at_fermi_level_with_spin_orbit_per_eV_per_atom": 0.3, "dimensions_of_bonding": 3, "is_polar": false, "nearest_neighbours_Å": {"Hf–N": 2.24, "Zr–N": 2.27}, "neighbours": {"Hf": "6 N at 2.24 to 2.28 Å, 9 Hf at 3.18 to 3.23 Å and 3 Zr (1 at 3.19 and 2 at 3.22 Å) [HfN₆ octahedron]", "Zr": "6 N (2 at 2.27 and 4 at 2.32 Å) and 12 Hf (4 at 3.19 and 8 at 3.22 Å) [ZrN₆ octahedron]", "N1": "2 Zr at 2.27 Å and 4 Hf at 2.28 Å", "N2": "5 Hf at 2.24 to 2.27 Å and 1 Zr at 2.32 Å"}, "lowest_mixture_of_other_formulas": [{"formula": "HfN", "space_group": "P6_3/mmc", "share_of_atoms": 0.6, "formation_energy_eV_per_atom": -1.918, "structure_is_from": "OQMD"}, {"formula": "HfZrN2", "space_group": "P6_3/mmc", "share_of_atoms": 0.4, "formation_energy_eV_per_atom": -1.97, "structure_is_from": "Alexandria"}], "energy_above_that_mixture_meV_per_atom": 43}, "notes_on_the_results": {"notes": ["Through its 6 N, Hf shares edges with 9 Hf and 3 Zr, and corners with 5 Hf (Hf–N–Hf 177 to 180°) and 1 Zr. Through its 6 N, Zr shares edges with 12 Hf, and corners with 4 Hf and 2 Zr (Zr–N–Zr 180°).", "The HfN in the mixture lies 39 meV per atom below a measured form, which is in space group Fm-3m (COD 1539063).", "The relaxed crystal is itself among the listed phases, one from Alexandria.", "No lower state came from starting with parallel spins."]}, "run_times": {"relaxation_and_ground_state": ["The learned potential PET-MAD, first guess at the structure, which DFT may not use (10 atoms): 10 s on 4 vCPUs (Intel Xeon).", "r²SCAN single point, 5 runs (10 atoms): from 8 s (96 k-points, spin-polarised) to 16 s (320 k-points, spin-polarised, light settings) on 4 vCPUs (AMD EPYC), summing to 60 s.", "r²SCAN relaxation (10 atoms, 320 k-points, 6 steps): 8 s on 16 vCPUs (AMD EPYC).", "r²SCAN single point with band energies (10 atoms, 384 k-points, bands at 282 k-points): 8 s on 16 vCPUs (AMD EPYC).", "r²SCAN single point with density of states (10 atoms, 192 k-points, 1,536-point k-mesh for the density of states): 8 s on 16 vCPUs (AMD EPYC).", "r²SCAN+SOC single point with density of states (10 atoms, 192 k-points, 1,536-point k-mesh for the density of states): 21 s on 16 vCPUs (AMD EPYC).", "Together these used 17 vCPU-minutes."]}}